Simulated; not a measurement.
{"formula": "Mg5(BO3)3F", "space_group": "Pnma", "property": "point defect", "of": {"defect": "O vacancy", "site": ["O", "8d", 0.0079, 0.1352, 0.8112]}, "method": {"name": "DD-RSH-CAM supercell at one k-point, with the atoms held where r²SCAN left them after a search in PBEsol, and corrected for its size", "program": "VASP 6.6.1, with our DFT code for the band gap and the permittivities, and pydefect 0.10.1 for the correction", "known_error": "Seven anion vacancies' levels were 0.2 eV from measured ones on average."}, "notes": ["Charges from +2 to −2 were calculated, in a supercell of 144 atoms whose images lie 9.1 Å apart. There, at one mean-value k-point, away from Γ, VASP relaxed eleven defect structures with PBEsol, and then, with r²SCAN, the best at each charge that the defect held. A relaxation stops, often at its first step in the second functional, once it is predicted to gain under 4 meV more in the first or 8 meV in the second, and that gain is counted. One that runs out of steps may have up to 50 meV left. The size correction (after Kumagai and Oba) uses a static permittivity of 6.5 to 7.2 by axis. Of three sites it is on the one that is lowest at a charge of +2, by 0.70 and 1.06 eV in PBEsol. Its other charges were started only there, and on another site its levels may differ. Of the five sites that O has, only three were calculated.", "The remaining notes are on the crystal's structure and ground state.", "The gap in r²SCAN is typically 20 to 30% too narrow, by our tests."], "caution": "Some of these results are doubtful; see the notes after them.", "values": {"host_band_gap_eV": 9.85, "stable_charges": [2, 0, -1, -2], "further_charges_may_be_stable": true, "transition_levels": [{"charges": "+2/0", "above_valence_band_eV": 5.8, "below_conduction_band_eV": 4.05}, {"charges": "0/-1", "above_valence_band_eV": 8.84, "below_conduction_band_eV": 1.01}, {"charges": "-1/-2", "above_valence_band_eV": 9.39, "below_conduction_band_eV": 0.46}]}, "structure": {"cell": {"a": 10.046, "b": 14.822, "c": 4.528}, "sites": [["Mg", "4c", 0.0808, 0.25, 0.0027], ["Mg", "8d", 0.1312, 0.0571, 0.4996], ["Mg", "8d", 0.1515, 0.6487, 0.4891], ["B", "4c", 0.2223, 0.25, 0.4538], ["B", "8d", 0.0743, 0.576, 0.0354], ["O", "4c", 0.2537, 0.25, 0.7486], ["O", "8d", 0.0079, 0.1352, 0.8112], ["O", "8d", 0.0542, 0.5546, 0.7431], ["O", "8d", 0.1845, 0.5455, 0.194], ["O", "8d", 0.2007, 0.171, 0.2975], ["F", "4c", 0.4427, 0.25, 0.1849]], "relaxed_in": "r²SCAN", "starting_structure": "a calculated one from the Materials Project"}, "ground_state": {"method": "r²SCAN", "program": "our DFT code", "energy_above_hull_meV_per_atom": 0, "magnetic_order": "none"}, "notes_on_the_results": {"notes": ["VASP then ran DD-RSH-CAM on five of the defect's structures and on the perfect cell, with the atoms held. Those are the states that were stable in r²SCAN or might become so, and the hybrid hasn't tested any other charge. The valence-band top is the perfect cell's highest level, moved by r²SCAN's step from its k-point to the true top, and the gap of 9.8 eV is DD-RSH-CAM's by our DFT code. DD-RSH-CAM's share of exact exchange falls from 100% at short range to 38% at long range, which is the inverse of the crystal's electronic permittivity, and is half way between at 0.3 Å.", "As the Fermi level rises through the gap, the defect's charge goes from +2 to 0, then −1, then −2. (+2/0) lies 5.80 eV above the valence-band top and 4.05 eV below the conduction-band bottom. It takes more than one electron at once (negative U), and there the charge +1 lies 0.33 eV higher. (0/−1) lies 8.84 eV above the valence-band top and 1.01 eV below the conduction-band bottom. (−1/−2) lies 9.39 eV above the valence-band top and 0.46 eV below the conduction-band bottom.", "Counting from the valence-band top, the study from r²SCAN's energies, in HSE06's gap of 7.3 eV, has (+2/0) at 3.78 eV; (0/−1) at 6.88 eV. That puts (+2/0) 3.49 eV and (0/−1) 0.39 eV below HSE06's conduction-band bottom.", "At a charge of +2, its nearest B (at first 1.39 Å away) moves about 0.5 Å outwards. At a charge of 0, its nearest B (at first 1.39 Å away) moves about 0.1 Å inwards. At a charge of −1, with one unpaired electron and 54% of the atoms' spin on one B, its nearest B (at first 1.39 Å away) moves about 0.25 Å inwards. At a charge of −2, its nearest B (at first 1.39 Å away) moves about 0.2 Å inwards.", "At a charge of −2, DD-RSH-CAM leaves a force of 0.8 eV/Å, net of any in the perfect cell, on an atom, so that state might gain up to some tenths of an eV by relaxing.", "The study in r²SCAN has these doubts, which the hybrid hasn't tested. With the Fermi level at the conduction-band bottom, F on O's site and a distant vacancy of F together cost 1.6 eV less, so there this vacancy may turn into such a pair.", "In the study in r²SCAN, the last electron at a charge of −1 and −2 is bound hardly more deeply, if at all, than one that traps itself in the perfect crystal, which gains 0.73 eV with its self-interaction avoided. So it may belong or pass to the host, and those charges may not be stable. In our tests on nine oxides of Zn, Cd or main-group metals, DD-RSH-CAM's gap was always wider than the measured one, by 0.7 eV on average. So this gap may be too wide, and levels may lie nearer one edge or both than is given."]}, "run_times": {"this_property": ["Our DFT code, r²SCAN DFPT permittivity and Born charges with their ground state (72 atoms, 16 k-points, further k-points of its own for the field's response): 69 s on 16 vCPUs (AMD EPYC).", "Our DFT code, RPA@r²SCAN dielectric matrix at one q-point with its ground state (72 atoms, 2 k-points, 2,813 empty bands, 100 eV screening cutoff): 6.1 min on 16 vCPUs (AMD EPYC).", "Our DFT code, DD-RSH-CAM single point (72 atoms, 8 k-points): 2.9 min on 32 vCPUs (AMD EPYC).", "Our DFT code, DD-RSH-CAM's screened stand-in single point with band energies (72 atoms, 8 k-points, bands at 1 k-point): 3.5 min on 32 vCPUs (AMD EPYC).", "Our DFT code, r²SCAN single point (72 atoms, 16 k-points): 11 s on 16 vCPUs (AMD EPYC).", "Our DFT code, HSE06 single point with band energies (72 atoms, 8 k-points, bands at 1 k-point): 3.1 min on 32 vCPUs (AMD EPYC).", "Our DFT code, r²SCAN single point with band energies (72 atoms, 32 k-points, bands at 4 k-points): 20 s on 16 vCPUs (AMD EPYC).", "Our DFT code, r²SCAN DFPT Γ-point phonons, permittivity and Born charges with their ground state (72 atoms, 16 k-points, further k-points of its own for the field's response): 5.1 min on 16 vCPUs (AMD EPYC).", "pydefect, finite-size charge corrections, 18 runs: 3 to 4 s each on 4 vCPUs (AMD EPYC), summing to 55 s.", "Its runs, timed or not, include those on the perfect crystal, and the semilocal search for the defect's structures."]}}